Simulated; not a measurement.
{"formula": "Li4GdBiO6", "space_group": "C2", "property": "magnetic ground state among collinear orders", "method": {"name": "r²SCAN", "program": "dft", "known_error": "On compounds whose moments are Gd's in our tests, it told rightly whether a magnet has a net moment or is an antiferromagnet in 74 of 88, and gave a net moment to 14 of the 68 antiferromagnets. Its competing phases and elements may have used any of our builds. Put on one zero, their energies agreed within 0.13 meV per atom in nine of ten, but about one magnetic run in fifty ended in another state."}, "notes": ["The moments are spins alone, and a site's is that within a sphere whose radius is about 0.4 of its atom's shortest bond.", "The values with spin–orbit coupling rest on a further run, with no atom moved and the spins started along c. All the others leave it out.", "The gap in r²SCAN is typically 20 to 30% too narrow, by our tests."], "caution": "Some of these results are doubtful; see the notes after them.", "values": {"magnetic_order": "ferromagnetic", "kind_of_order_is_decided_in_this_method": false, "net_moment_μB_per_formula_unit": 7.0, "magnetisation_T": 0.6, "site_moments_μB": {"Gd": 6.84}, "with_spin_orbit": {"sizes_of_spin_moments_μB": {"Gd": 6.82}, "net_spin_moment_μB_per_formula_unit": 6.97}, "without_it_on_the_same_k_points": {"sizes_of_spin_moments_μB": {"Gd": 6.84}, "net_spin_moment_μB_per_formula_unit": 7.0}}, "structure": {"cell": {"a": 5.507, "b": 9.858, "c": 5.277, "beta": 107.15}, "sites": [["Li", "2a", 0, 0, 0], ["Li", "2a", 0, 0.3081, 0], ["Li", "2a", 0, 0.5912, 0], ["Li", "2b", 0, 0.1298, 0.5], ["Gd", "2b", 0, 0.7888, 0.5], ["Bi", "2b", 0, 0.4563, 0.5], ["O", "4c", 0.2138, 0.3004, 0.7374], ["O", "4c", 0.2415, 0.4579, 0.2546], ["O", "4c", 0.2262, 0.6098, 0.7404]], "relaxed_in": "r²SCAN", "starting_structure": "a calculated one from the Open Quantum Materials Database"}, "ground_state": {"method": "r²SCAN", "program": "dft", "energy_above_hull_meV_per_atom": 56}, "notes_on_the_results": {"notes": ["The lowest orders that were compared lie within 1 meV per magnetic atom of each other, so in this method the crystal would order only below about 10 K, if at all, unless other pairs of spins couple more strongly.", "The magnetic order is undecided, since the lowest states are too close to rank with confidence. One of them has opposed spins and no net moment, and the values are for another.", "This is the lowest state found from six collinear starts. With the full k-points, and relaxed only where that promised a gain, the best other state, in which the share of Gd–Gd pairs that are opposed is none at 5.28 Å, none at 5.51 Å and all at 5.65 Å, lies within 0.1 meV per Gd of it. The gap depends on the order: in r²SCAN and on the same k-points, another state, with opposed spins and no net moment, has a gap that is 0.05 eV wider."]}}